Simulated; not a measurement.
{"formula": "Cu3NiO(PO4)2", "space_group": "P2_1/c", "property": "vacancy", "of": {"defect": "P vacancy", "site": ["P", "4e", 0.0323, 0.1573, 0.8638], "charge": 0}, "method": {"name": "r²SCAN+U (U = 2.4 eV on Ni) supercell, relaxed in a fixed cell", "program": "dft", "known_error": ""}, "notes": ["It is in an antiferromagnetic supercell of 120 atoms that repeats every 9.8 Å.", "No start put an electron or a hole on a chosen atom, so a lower state in which one is trapped may have been missed.", "In the compound the chemical potential of P is at most its element's, and wherever it is lower, the vacancy costs less by as much.", "Only the neutral defect was calculated, though in a crystal with a gap a charged one may cost less.", "An element's sites are numbered in the order in which the structure lists them.", "The remaining notes are on the crystal's structure and ground state.", "r²SCAN binds monovalent Cu in oxides too weakly against divalent Cu and the metal, by about 0.1 eV for each Cu atom in our test against measurement. So it makes Cu₂O unstable against CuO and Cu, though the real one is stable.", "r²SCAN+U can choose the wrong magnetic order, or give one to a crystal that really has none."], "caution": "Some of these results are doubtful; see the notes after them.", "structure": {"cell": {"a": 8.204, "b": 9.85, "c": 9.764, "beta": 126.4}, "sites": [["Cu", "4e", 0.0761, 0.0495, 0.4006], ["Cu", "4e", 0.2592, 0.1883, 0.2515], ["Cu", "4e", 0.4211, 0.6077, 0.876], ["Ni", "4e", 0.2684, 0.6456, 0.5018], ["P", "4e", 0.0323, 0.1573, 0.8638], ["P", "4e", 0.389, 0.5981, 0.2474], ["O", "4e", 0.0033, 0.7527, 0.2841], ["O", "4e", 0.1076, 0.0181, 0.8519], ["O", "4e", 0.1642, 0.5617, 0.1089], ["O", "4e", 0.1664, 0.636, 0.6548], ["O", "4e", 0.1792, 0.2354, 0.0291], ["O", "4e", 0.3201, 0.0618, 0.4212], ["O", "4e", 0.4146, 0.6784, 0.3943], ["O", "4e", 0.4499, 0.6911, 0.1551], ["O", "4e", 0.486, 0.5307, 0.6958]], "relaxed_in": "r²SCAN+U (U = 2.4 eV on Ni)", "starting_structure": "a calculated one from the Materials Project"}, "values": {"formation_energy_with_its_atom_put_in_its_element_eV": 11.46, "the_same_with_no_atom_moved_eV": 15.3, "element_as": "black P (space group Cmce; measured enthalpies usually start from red P or else from white P, which lies higher)", "change_of_net_moment_muB": 1.0}, "ground_state": {"method": "r²SCAN+U", "program": "dft", "energy_above_hull_meV_per_atom": 5, "magnetic_order": "antiferromagnetic"}, "notes_on_the_results": {"notes": ["Those differ slightly, which adds to the error of any difference between the runs, and can by itself fail a check.", "Of the sites that DFT relaxed, the cheapest is P1.", "Relaxing moves the nearest atoms: 4 O by between 0.60 Å inwards and 0.30 Å outwards. That counts only the distance from the site, and the whole move is up to 1.24 Å. The distances that shorten by 0.4 Å or more, to under 3.6 Å, are 1 Cu–O from 3.06 to 2.03 Å, 1 Cu–O from 2.51 to 2.06 Å, 2 O–O from 2.49 to 1.42 Å, 1 Cu–Cu from 3.36 to 2.85 Å, 1 Cu–Cu from 4.19 to 3.23 Å, 1 Cu–Ni from 4.18 to 3.25 Å and 9 more, which may include new bonds. One further Cu atom moves by 1.2 Å.", "The crystal's gap in r²SCAN+U is 1.16 eV, and the vacancy leaves 1.0 empty states in it, about 0.5 eV above the valence band, and 1.0 empty states in it, about 0.8 eV above the valence band. Further empty levels lie down to about 0.2 eV under the conduction band.", "A learned potential (PET-OMat) gave DFT its first guess. It also pushed the atoms around this vacancy to look for other minima, and the lowest that it reached in that way led DFT to a higher form. Ten further starting structures for DFT, on one of the sites, had a new bond or two between the vacancy's anions, or one anion moved into the empty site. Those gave no clearly lower form. Also relaxed: P1 from a pushed guess, 0.03 eV higher (its largest move is O's 1.49 Å, its shortest new contact is O–O at 1.36 Å and its highest filled level lies about 0.4 eV above the valence band); P1 from a starting structure with bonded anions, 0.07 eV higher (its largest move is O's 1.84 Å and its shortest new contact is O–O at 1.34 Å); P1 from a starting structure with bonded anions, 0.32 eV higher (its largest move is O's 0.68 Å and its shortest new contact is O–O at 1.31 Å); P1 from a starting structure with bonded anions, 0.35 eV higher; P1 from a starting structure with an anion in the empty site, 1.12 eV higher; P1 from a starting structure with bonded anions, 1.13 eV higher; P1 from a starting structure with an anion in the empty site, 1.16 eV higher; P1 from a starting structure with bonded anions, 1.27 eV higher; P1 from a starting structure with bonded anions, 1.28 eV higher; P1 from the undistorted crystal, 1.45 eV higher; P1 from a starting structure with an anion in the empty site, 1.62 eV higher. A further site was relaxed only with that potential, which puts P2 higher, though it can misrank them.", "The remaining notes are on the crystal's structure and ground state.", "The crystal has moments on Cu, which has no U, and in our tests on such compounds the gap in r²SCAN+U was typically a third of HSE06's."]}, "run_times": {"this_property": ["The learned potential PET-OMat, relaxations of a supercell with a vacancy (119 atoms, 2 defect positions): 3.6 min on 16 vCPUs (Intel Xeon).", "r²SCAN+U relaxation in a fixed cell, 12 runs (4 k-points, spin-polarised): from 86 s (120 atoms, 6 steps) to 7.2 min (119 atoms, 13 steps) on 16 vCPUs, summing to 39 min.", "r²SCAN+U relaxation in a fixed cell, with its SCF unconverged (119 atoms, 4 k-points, spin-polarised, 3 steps): 20 min on 16 vCPUs (Intel Xeon).", "r²SCAN+U relaxation in a fixed cell (119 atoms, 4 k-points, spin-polarised, 11 steps): 2.1 h on 32 vCPUs (AMD EPYC).", "r²SCAN+U relaxation in a fixed cell (119 atoms, 4 k-points, spin-polarised, 16 steps): 42 min on 16 vCPUs (AMD EPYC).", "r²SCAN+U single point, 5 runs (spin-polarised): from 22 s (60 atoms, 8 k-points) to 4.8 min (119 atoms, 18 k-points) on 16 vCPUs, summing to 13 min.", "r²SCAN+U single point, with its SCF unconverged (119 atoms, 4 k-points, spin-polarised): 11 min on 16 vCPUs (AMD EPYC).", "r²SCAN+U single point (119 atoms, 4 k-points, spin-polarised): 47 min on 32 vCPUs (AMD EPYC).", "Together these used 126 vCPU-hours.", "Its runs, timed or not, include those on the perfect crystal, but not any shared ones behind its element's energy."]}}